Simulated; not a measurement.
{"formula": "SrCr2PaO8", "space_group": "I-4m2", "property": "magnetic ordering temperature, exchange couplings and magnons", "method": {"name": "r²SCAN+U (U = 1 eV on Cr) fit to collinear orders' energies, with a classical Monte Carlo", "program": "The DFT code and UppASD 6.0.2", "known_error": "On oxides and fluorides with a U it was mostly too low, and came within a quarter of the measured ordering temperature for 7 of 9 in our first test but only 1 of 11 in a second, where it gave 0.1 to 2 times the measured one, and it was far too high for a ferromagnetic iodide."}, "notes": ["These values belong to the calculated collinear order, which may well not be the real one, and another order would have others.", "The couplings are from the energies of collinear orders, with the relaxed crystal held. 14 runs were made, in cells of up to 24 atoms. The k-meshes have 48 to 125 points.", "The model leaves out anisotropy, which can hold a collinear order against a small gain.", "The Curie–Weiss temperature is much rougher than an ordering temperature, and can have the wrong sign where couplings compete.", "A coupling's neighbours are the number of such pairs that an atom of its first site has, on average.", "With a U the couplings and magnons may still be too strong. Classical spins order too low, which can hide that in the temperature.", "An element's sites are numbered as they come in the structure.", "The values leave out spin–orbit coupling.", "The remaining notes are on the crystal's structure and ground state.", "Few compounds of Pa have been made, so a missing competing phase is likelier than usual.", "r²SCAN+U can choose the wrong magnetic order, or give one to a crystal that really has none."], "caution": "Some of these results are doubtful; see the notes after them.", "structure": {"cell": {"a": 7.209, "c": 6.405}, "sites": [["Sr", "2a", 0, 0, 0], ["Cr", "2b", 0, 0, 0.5], ["Cr", "2c", 0, 0.5, 0.25], ["Pa", "2d", 0, 0.5, 0.75], ["O", "8i", 0.1982, 0, 0.3354], ["O", "8i", 0.3289, 0, 0.93]], "relaxed_in": "r²SCAN+U (U = 1 eV on Cr)", "starting_structure": "a calculated one from the Alexandria database"}, "values": {"curie_temperature_K": null, "mean_field_temperature_K": null, "curie_weiss_temperature_K": -12, "model_keeps_the_order": false, "magnon_bandwidth_meV": null, "mean_spins_with_what_they_induce_μB": {"Cr1": 2.0, "Cr2": 1.0}, "chief_couplings": [{"pair": "Cr1–Cr2", "distance_Å": 3.94, "neighbours": 4, "spins": "opposed", "J_meV": -1.23}, {"pair": "Cr1–Cr2", "distance_Å": 6.01, "neighbours": 4, "spins": "opposed", "J_meV": 0.22}, {"pair": "Cr1–Cr1", "distance_Å": 6.02, "neighbours": 8, "spins": "parallel", "J_meV": -0.03}, {"pair": "Cr1–Cr1", "distance_Å": 7.21, "neighbours": 4, "spins": "parallel", "J_meV": 0.18}, {"pair": "Cr2–Cr2", "distance_Å": 6.02, "neighbours": 8, "spins": "parallel", "J_meV": -0.06}, {"pair": "Cr2–Cr2", "distance_Å": 6.41, "neighbours": 2, "spins": "parallel", "J_meV": -0.7}]}, "ground_state": {"method": "r²SCAN+U", "program": "dft", "energy_above_hull_meV_per_atom": 154, "magnetic_order": "ferrimagnetic", "kind_of_order_is_decided_in_this_method": false}, "notes_on_the_results": {"notes": ["They are fitted to E = −Σ J e·e over pairs of unit vectors, so a positive J favours parallel spins. There are 7 couplings, out to 7.2 Å, which take in those of longer bonds. Of the couplings, 1 is too small to tell from none, and taken as none. The fit has no separate term for one bond within that reach, at 7.21 Å, so its coupling is either missing or taken in by others. The fit misses the energies by 0.02 meV per spin, where those energies span 4.2 meV per spin. One of the orders lies 0.15 meV per spin below the calculated order.", "All of one atom's couplings add up to: Cr1 +4.55, Cr2 +2.13 meV. In such a sum each counts as positive where it favours this order. In the model, parallel spins lie 4.0 meV per spin above this order, with the structure held.", "Cooled in UppASD, the model ends in a spiral or canted state, 0.93 meV per spin below this order. That gain is 35.7% of the cooled state's energy. In that state the Cr1–Cr2 pairs at 6.01 Å that are opposed in this order have a mean cosine of +0.64, and the Cr2–Cr2 pairs at 6.41 Å that are parallel in this order have a mean cosine of −0.99.", "In a classical Monte Carlo (UppASD) the cooled state orders at 12 K, against 20 K in mean field. Since that state isn't the collinear order that was calculated, neither of its temperatures is given as a value. In a ferrimagnet the Curie–Weiss temperature describes only the susceptibility far above the transition, and says little about the transition itself.", "With the same couplings, quantum spins that all had one S would have mean-field and Curie–Weiss temperatures (S + 1)/S times as large as these classical ones. But the model's moments differ in size, and if the real spins do too, no such factor holds.", "The remaining notes are on the crystal's structure and ground state.", "The magnetic order is undecided, since the lowest states are too close to rank with confidence.", "The gap depends on the order: in r²SCAN+U and on the same k-points, another state, with opposed spins and no net moment, has a gap that is 0.30 eV wider.", "In our tests on oxides of tetravalent or pentavalent Cr, so narrow a gap in r²SCAN with a U was typically a quarter of HSE06's. So it may be several times too narrow, though the only one that we could set against measurement was too wide."]}, "run_times": {"this_property": ["r²SCAN+U single point, 8 runs (spin-polarised): from 33 s (12 atoms, 5×5×5 k-mesh) to 3.2 min (24 atoms, 48 k-points) on 4 vCPUs (Intel Xeon), summing to 17 min.", "r²SCAN+U single point, 6 runs (24 atoms, spin-polarised): from 40 s to 76 s (both of those: 63 k-points) on 16 vCPUs (Intel Xeon), summing to 5.7 min.", "UppASD, classical Heisenberg Monte Carlo temperature scan with the model's ground state (2 spins and 19 couplings per cell, supercells of some thousands of spins): 56 s on 16 vCPUs (AMD EPYC).", "Together these used 2.9 vCPU-hours."]}}